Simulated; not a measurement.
{"property": "hyperfine couplings of a paramagnetic defect, as ESR and ENDOR would see them", "host": "wurtzite AlN", "formula": "AlN", "defect": "Li on a site of Al next to a vacancy of N", "symbol": "Li_Al–v_N", "charge": -2, "spin_S": "1/2", "method": "Every coupling is calculated by DFT, and not measured, in the plane-wave PAW program VASP 6.6.1 (a patched build), with the tensors as in Szász, Hornos, Marsman and Gali (Phys. Rev. B 88, 075202). Each is under its method's name: the screened hybrid HSE06; DD-PBE0, an unscreened hybrid with a share of 1/ε∞ = 0.236 of exact exchange (with ε∞ from r²SCAN in our DFT code); the meta-GGA r²SCAN; or the GGA PBEsol. With less exact exchange a trapped carrier tends to spread further. The cell has 160 sites, on r²SCAN's lattice from our DFT code, with the Γ point alone, a cutoff of 435 eV and the PAW files Al_GW, Li_sv_GW and N. The starting structure and the spin came from an earlier search over sites, shapes and spins, in r²SCAN and HSE06 in our DFT code. HSE06 relaxed it at that spin, aiming at forces under 0.05 eV/Å. Each method was then made self-consistent at that one structure and spin, from HSE06's orbitals. To show the one k-point's error, which is probably smaller in the hybrids, PBEsol was also run on a 2×2×2 Monkhorst–Pack mesh. The contact term includes VASP's perturbative term for the core's polarisation at N, which VASP finds with a GGA's potential in every method. It leaves out the frozen core's polarisation at Al. The calculation is scalar-relativistic, with no spin–orbit coupling, and so has no g shift and no orbital term. It has no vibrations either. Nuclear spins, moments and abundances are from EasySpin's table, after Stone (IAEA INDC(NDS)-0658 and 0650).", "lab_check": "For nuclei other than transition-metal guests' own, the method passed its check against 73 measured couplings of 45 centres: HSE06's median error in a coupling's size was 7%, with 65 within 30%. DD-PBE0's was 7%, r²SCAN's 10% and PBEsol's 19%. HSE06's median error in 16 measured quadrupole couplings' sizes was 8%, and 58 of 71 centres had the point group of their source's model. Signs weren't checked, and many of the measured values were read from abstracts or from others' tables. Another 8 measured centres have no finished calculation.", "known_error": "In tests in HSE06 on a few centres, the largest coupling of the atom with the most spin changed by up to 7% in a cell twice as large (5 centres, in SiC, AlN, Si₃N₄ and HfO₂), by up to 3% with a higher cutoff and finer grids (9 centres), and by under 1% when relaxed further (10). In the first two of those tests, weaker couplings changed by up to 11% and 6%. All of those were at the Γ point. For five more centres in smaller cells of InGaZnO₄, In₂O₃ and ZnO, three of them at a mean-value point, the higher cutoff and finer grids changed none by over 4%. In narrower gaps the spin reaches further, and the errors are larger: for Se⁺ in Si, in PBEsol, 512 sites on a mesh changed the nearest Si's coupling by about 20%, and a weaker one by over a factor of two. Each PAW file was tested on a few small radicals or free ions, against all-electron X2C in PySCF in the same functional, with the coupling's operator by our own code. Each isotope below has VASP's error in a for the worst test with s-like spin, and for the worst with pure p or d spin, whose a comes from polarisation alone, where there was such a test. Those errors are percentages of the all-electron HSE06 value, and a positive one lies on the side away from zero. With p or d spin, much of r²SCAN's and PBEsol's difference from HSE06 in a is this error in the core's treatment, so b and the atoms' spins compare the functionals more fairly. The field gradients weren't tested in that way. Quadrupole couplings of B, Zn, Ga, Ge and In may be somewhat off. Searching 61 defects again, with three times the random moves, found a lower state at 7 of their 183 stable charges (4%).", "definitions": "Couplings are for H = S·A·I, with the state's whole spin S, and include the sign of the isotope's magnetic moment. The isotropic part a is the contact term. The axial part b is half of the dipolar principal value of largest size, so an axial tensor has a + 2b along its axis and a − b across it. At g = 2, 28.0 MHz splits a line by 1 mT. Vzz is the electric field gradient's principal value of largest size, and η is |Vxx − Vyy|/|Vzz|. In the methods other than HSE06, b and Vzz are from the principal values whose axes lie nearest to HSE06's. An atom's spin is the net spin, in electrons, of all the space that is nearer to it than to any other atom, so a vacancy's is shared among its neighbours. The parts by angular momentum are those within its PAW sphere, which misses much of a diffuse orbital and can take in some of a neighbour's. Places are in Å from the defect's middle. They and the axes are in the Cartesian frame of the primitive cell below. A small v is a vacancy.", "notes": ["The quadrupole coupling of Al may be somewhat too small, through its PAW file.", "The quadrupole coupling of Li may be somewhat too large. "], "structure_in_HSE06": {"in_words": "One Li lies on a 4-fold site of Al, with 3 N at 1.98 to 2.02 Å. A 4-fold site of N is empty, 1.98 Å from the Li.", "atoms_as_element_x_y_z_spin": ["Li -0.81 0.47 0.31 0.02", "Al 2.26 0.28 0.30 0.15", "Al 0.89 -2.13 0.33 0.15", "Al 0.81 -0.45 -2.21 0.26", "N -0.74 2.34 -0.34 0.00", "N -2.39 -0.53 -0.34 0.00", "N -0.73 0.41 2.33 0.01"]}, "spin_on_all_atoms_by_element": {"HSE06": {"Al": 0.7, "Li": 0.02, "N": 0.28}, "DD-PBE0": {"Al": 0.7, "Li": 0.02, "N": 0.28}, "r²SCAN": {"Al": 0.7, "Li": 0.01, "N": 0.28}, "PBEsol": {"Al": 0.69, "Li": 0.02, "N": 0.28}, "PBEsol on the mesh": {"Al": 0.69, "Li": 0.02, "N": 0.29}}, "isotopes": {"⁷Li": {"I": "3/2", "γ/2π_MHz/T": 16.548, "Q_barn": -0.04, "natural_abundance_percent": 92.41, "tests_on_radicals": {"with s-like spin": {"all_electron_a_in_HSE06_MHz": 385, "VASP's_error_percent": {"HSE06": -5, "r²SCAN": -7, "PBEsol": -4}}}}, "²⁷Al": {"I": "5/2", "γ/2π_MHz/T": 11.103, "Q_barn": 0.1466, "natural_abundance_percent": 100.0, "tests_on_radicals": {"with s-like spin": {"all_electron_a_in_HSE06_MHz": 640, "VASP's_error_percent": {"HSE06": -1, "r²SCAN": -5, "PBEsol": 0}}, "with pure p spin": {"all_electron_a_in_HSE06_MHz": -118, "VASP's_error_percent": {"HSE06": 4, "r²SCAN": 11, "PBEsol": -4}}, "VASP's_error_in_b_in_HSE06_percent": 0}}, "¹⁴N": {"I": "1", "γ/2π_MHz/T": 3.078, "Q_barn": 0.02044, "natural_abundance_percent": 99.632, "tests_on_radicals": {"with s-like spin": {"all_electron_a_in_HSE06_MHz": 127, "VASP's_error_percent": {"HSE06": 2, "r²SCAN": 13, "PBEsol": 5}}, "with pure p spin": {"all_electron_a_in_HSE06_MHz": 26.2, "VASP's_error_percent": {"HSE06": 6, "r²SCAN": 67, "PBEsol": 22}}, "VASP's_error_in_b_in_HSE06_percent": 3}}}, "about_the_shells": "No symmetry was imposed on the runs. The approximate point group has those of the crystal's operations that keep the nearby atoms within 0.07 Å (0.2 Å in a flexible network, if its bonds match), and the main spins and their couplings within 15%, in HSE06 or on a mesh if one was run. Spins and tensors are averaged over it, since the supercell and its k-point often have less symmetry than the defect. Where they split like nuclei by more than that, the group found is too low. A shell is the nuclei of one element that lie about as far from the defect's middle and whose principal values match within about 5% of the largest, by symmetry or by chance. Its values are their mean, and its place, neighbours and axis are those of one of them. Only the defect's own atoms, those with the most spin and the most strongly coupled are given, and none that lies nearly as close to the defect's image in the next cell. The values are for one frozen structure, whose spin can be gathered on fewer atoms than ESR finds. A real centre that hops or tunnels between like distortions shows their average, and one on another of the host's sites may differ.", "approximate_point_group": "Cs", "shells": [{"nucleus": "⁷Li", "count": 1, "role": "the defect's own", "place_Å": "-0.81 0.47 0.31", "from_the_nearest_atom_with_the_most_spin_Å": 3.14, "neighbours": "3 N at 1.98 to 2.02 Å", "spin_on_each_atom": {"HSE06": 0.019, "DD-PBE0": 0.019, "r²SCAN": 0.015, "PBEsol": 0.021, "PBEsol on the mesh": 0.021}, "isotropic_a_MHz": {"HSE06": -0.87, "DD-PBE0": -0.89, "PBEsol": -0.26, "PBEsol on the mesh": -0.05}, "axial_b_MHz": {"HSE06": 0.63, "DD-PBE0": 0.63, "r²SCAN": 0.61, "PBEsol": 0.58, "PBEsol on the mesh": 0.6}, "principal_values_in_HSE06_MHz": [-2.03, -0.98, 0.39], "quadrupole_coupling_eQVzz/h_MHz": {"HSE06": -0.27, "DD-PBE0": -0.26, "r²SCAN": -0.29, "PBEsol": -0.26, "PBEsol on the mesh": -0.26}, "η_in_HSE06": 0.17}, {"nucleus": "²⁷Al", "count": 1, "role": "the one with the most spin in HSE06", "place_Å": "0.81 -0.45 -2.21", "neighbours": "3 N at 1.90 to 1.92 Å", "spin_on_each_atom": {"HSE06": 0.262, "DD-PBE0": 0.261, "r²SCAN": 0.27, "PBEsol": 0.235, "PBEsol on the mesh": 0.234}, "spin_in_its_sphere_in_HSE06": {"s": 0.05, "p": 0.063, "d": 0.002}, "isotropic_a_MHz": {"HSE06": 464, "DD-PBE0": 462, "r²SCAN": 485, "PBEsol": 413, "PBEsol on the mesh": 417}, "axial_b_MHz": {"HSE06": 24.9, "DD-PBE0": 24.9, "r²SCAN": 25.4, "PBEsol": 22.0, "PBEsol on the mesh": 21.7}, "principal_values_in_HSE06_MHz": [513, 439, 438], "axis_of_b_in_HSE06": "-0.03 0.02 1.00", "quadrupole_coupling_eQVzz/h_MHz": {"HSE06": -1.45, "DD-PBE0": -1.45, "r²SCAN": -1.3, "PBEsol": -1.63, "PBEsol on the mesh": -1.54}, "η_in_HSE06": 0.59}, {"nucleus": "²⁷Al", "count": 2, "place_Å": "2.26 0.28 0.30", "from_the_nearest_atom_with_the_most_spin_Å": 2.99, "neighbours": "3 N at 1.92 to 1.96 Å", "spin_on_each_atom": {"HSE06": 0.154, "DD-PBE0": 0.154, "r²SCAN": 0.15, "PBEsol": 0.146, "PBEsol on the mesh": 0.145}, "spin_in_its_sphere_in_HSE06": {"s": 0.009, "p": 0.026, "d": 0.015}, "isotropic_a_MHz": {"HSE06": 85.2, "DD-PBE0": 86.1, "r²SCAN": 78.0, "PBEsol": 90.0, "PBEsol on the mesh": 92.5}, "axial_b_MHz": {"HSE06": 13.7, "DD-PBE0": 13.6, "r²SCAN": 14.2, "PBEsol": 12.0, "PBEsol on the mesh": 11.9}, "principal_values_in_HSE06_MHz": [113, 73.6, 69.5], "axis_of_b_in_HSE06": "0.44 0.80 -0.40", "quadrupole_coupling_eQVzz/h_MHz": {"HSE06": -4.88, "DD-PBE0": -4.87, "r²SCAN": -4.79, "PBEsol": -4.38, "PBEsol on the mesh": -4.37}, "η_in_HSE06": 0.97}, {"nucleus": "¹⁴N", "count": 2, "place_Å": "2.39 0.44 2.23", "from_the_nearest_atom_with_the_most_spin_Å": 4.79, "neighbours": "4 Al at 1.86 to 1.94 Å", "spin_on_each_atom": {"HSE06": 0.05, "DD-PBE0": 0.05, "r²SCAN": 0.051, "PBEsol": 0.047, "PBEsol on the mesh": 0.046}, "spin_in_its_sphere_in_HSE06": {"s": 0.008, "p": 0.024}, "isotropic_a_MHz": {"HSE06": 24.8, "DD-PBE0": 24.8, "r²SCAN": 26.6, "PBEsol": 22.3, "PBEsol on the mesh": 23.9}, "core's_part_of_a_in_HSE06_MHz": -1.36, "axial_b_MHz": {"HSE06": 1.91, "DD-PBE0": 1.92, "r²SCAN": 2.01, "PBEsol": 1.76, "PBEsol on the mesh": 1.67}, "principal_values_in_HSE06_MHz": [28.7, 23.0, 22.8], "axis_of_b_in_HSE06": "0.42 0.51 0.76", "quadrupole_coupling_eQVzz/h_MHz": {"HSE06": 0.13, "DD-PBE0": 0.13, "r²SCAN": 0.14, "PBEsol": 0.15, "PBEsol on the mesh": 0.15}, "η_in_HSE06": 0.64}, {"nucleus": "¹⁴N", "count": 1, "place_Å": "-0.75 0.43 -2.83", "from_the_nearest_atom_with_the_most_spin_Å": 1.9, "neighbours": "4 Al at 1.88 to 1.90 Å", "spin_on_each_atom": {"HSE06": 0.034, "DD-PBE0": 0.034, "r²SCAN": 0.035, "PBEsol": 0.033, "PBEsol on the mesh": 0.033}, "spin_in_its_sphere_in_HSE06": {"s": 0.006, "p": 0.018}, "isotropic_a_MHz": {"HSE06": 17.5, "DD-PBE0": 17.4, "r²SCAN": 18.8, "PBEsol": 16.6, "PBEsol on the mesh": 18.2}, "core's_part_of_a_in_HSE06_MHz": -1.06, "axial_b_MHz": {"HSE06": 1.5, "DD-PBE0": 1.51, "r²SCAN": 1.57, "PBEsol": 1.38, "PBEsol on the mesh": 1.32}, "principal_values_in_HSE06_MHz": [20.5, 16.1, 15.9], "axis_of_b_in_HSE06": "0.54 -0.31 0.79", "quadrupole_coupling_eQVzz/h_MHz": {"HSE06": 0.1, "DD-PBE0": 0.1, "r²SCAN": 0.09, "PBEsol": 0.11, "PBEsol on the mesh": 0.13}, "η_in_HSE06": 0.99}, {"nucleus": "¹⁴N", "count": 2, "place_Å": "0.82 -2.26 -2.83", "from_the_nearest_atom_with_the_most_spin_Å": 1.92, "neighbours": "4 Al at 1.88 to 1.92 Å", "spin_on_each_atom": {"HSE06": 0.03, "DD-PBE0": 0.03, "r²SCAN": 0.029, "PBEsol": 0.03, "PBEsol on the mesh": 0.028}, "spin_in_its_sphere_in_HSE06": {"s": 0.005, "p": 0.015}, "isotropic_a_MHz": {"HSE06": 16.1, "DD-PBE0": 16.1, "r²SCAN": 16.5, "PBEsol": 16.3, "PBEsol on the mesh": 15.4}, "core's_part_of_a_in_HSE06_MHz": -0.83, "axial_b_MHz": {"HSE06": 1.26, "DD-PBE0": 1.26, "r²SCAN": 1.25, "PBEsol": 1.18, "PBEsol on the mesh": 1.13}, "principal_values_in_HSE06_MHz": [18.7, 15.0, 14.8], "axis_of_b_in_HSE06": "-0.04 0.62 0.78", "quadrupole_coupling_eQVzz/h_MHz": {"HSE06": 0.1, "DD-PBE0": 0.1, "r²SCAN": 0.12, "PBEsol": 0.12, "PBEsol on the mesh": 0.12}, "η_in_HSE06": 0.38}, {"nucleus": "²⁷Al", "count": 2, "place_Å": "2.36 2.22 2.78", "from_the_nearest_atom_with_the_most_spin_Å": 5.86, "neighbours": "4 N at 1.86 to 1.91 Å", "spin_on_each_atom": {"HSE06": 0.009, "DD-PBE0": 0.009, "r²SCAN": 0.009, "PBEsol": 0.009, "PBEsol on the mesh": 0.01}, "spin_in_its_sphere_in_HSE06": {"s": 0.002, "p": 0.003, "d": 0.001}, "isotropic_a_MHz": {"HSE06": 14.8, "DD-PBE0": 14.9, "r²SCAN": 16.2, "PBEsol": 15.1, "PBEsol on the mesh": 15.8}, "axial_b_MHz": {"HSE06": 1.32, "DD-PBE0": 1.32, "r²SCAN": 1.42, "PBEsol": 1.34, "PBEsol on the mesh": 1.35}, "principal_values_in_HSE06_MHz": [17.4, 13.6, 13.3], "axis_of_b_in_HSE06": "-0.34 0.94 -0.07", "quadrupole_coupling_eQVzz/h_MHz": {"HSE06": -3.36, "DD-PBE0": -3.36, "r²SCAN": -3.27, "PBEsol": -3.21, "PBEsol on the mesh": -3.18}, "η_in_HSE06": 0.86}, {"nucleus": "¹⁴N", "count": 1, "place_Å": "-0.73 0.42 2.33", "from_the_nearest_atom_with_the_most_spin_Å": 4.87, "neighbours": "3 Al at 1.83 Å and 1 Li at 2.02 Å", "spin_on_each_atom": {"HSE06": 0.006, "DD-PBE0": 0.006, "r²SCAN": 0.006, "PBEsol": 0.007, "PBEsol on the mesh": 0.007}, "spin_in_its_sphere_in_HSE06": {"s": 0.001, "p": 0.003}, "isotropic_a_MHz": {"HSE06": 3.46, "DD-PBE0": 3.47, "r²SCAN": 3.37, "PBEsol": 3.61, "PBEsol on the mesh": 3.68}, "core's_part_of_a_in_HSE06_MHz": -0.16, "axial_b_MHz": {"HSE06": 0.3, "DD-PBE0": 0.3, "r²SCAN": 0.28, "PBEsol": 0.32, "PBEsol on the mesh": 0.3}, "principal_values_in_HSE06_MHz": [4.06, 3.18, 3.13], "axis_of_b_in_HSE06": "-0.51 0.29 0.81", "quadrupole_coupling_eQVzz/h_MHz": {"HSE06": -0.49, "DD-PBE0": -0.49, "r²SCAN": -0.47, "PBEsol": -0.41, "PBEsol on the mesh": -0.43}, "η_in_HSE06": 0.33}], "agreement_between_methods": {"about": "Each is against HSE06. The overlap is 1 − Σ|s − s′|/Σ(|s| + |s′|) over all atoms, and is 1 where their spins are the same. The counts and the mean are over the shells above that have a principal value of 5 MHz or more in HSE06, and the mean is of the changes' sizes, in the principal value whose axis lies nearest to that of HSE06's largest. DD-PBE0 has nearly HSE06's share of exact exchange in this host, so their agreement is little test.", "DD-PBE0": {"overlap_of_the_atoms'_spins": 1.0, "shells_with_the_same_sign_of_a": "6 of 6", "same_strongest_shell": true, "mean_change_in_the_largest_principal_value_percent": 0}, "r²SCAN": {"overlap_of_the_atoms'_spins": 0.98, "shells_with_the_same_sign_of_a": "6 of 6", "same_strongest_shell": true, "mean_change_in_the_largest_principal_value_percent": 6}, "PBEsol": {"overlap_of_the_atoms'_spins": 0.95, "shells_with_the_same_sign_of_a": "6 of 6", "same_strongest_shell": true, "mean_change_in_the_largest_principal_value_percent": 5}}, "host_crystal": {"space_group": "P6_3mc", "primitive_cell_Å": ["3.1071 0.0000 0.0000", "-1.5536 2.6908 0.0000", "0.0000 0.0000 4.9789"], "supercell_matrix": [[-4, 0, 0], [1, -2, 2], [2, 5, 0]], "nearest_image_Å": 12.4}, "run_times": ["a rough start in PBEsol or PBEsol+U, an HSE06 relaxation, and the couplings in HSE06 and then in the three other methods, and in PBEsol on a mesh, in VASP (159 atoms): 1,763 s on 16 vCPUs (Intel Xeon)."]}